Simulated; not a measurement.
{"formula": "Li6MoN4", "space_group": "P4_2/nmc", "property": "infrared spectrum", "method": {"name": "r²SCAN, from the harmonic vibrations at Γ and the Born charges", "program": "dft", "known_error": "In our tests of r²SCAN on 200 measured infrared and Raman lines of 41 crystals, half of the frequencies were within 1.6% and nine in ten within 7%, soft ones worst, but no intensity was compared with a measurement."}, "notes": ["By symmetry, the optical modes are 4A1g + 6B1g + 2B2g + 9Eg, seen in Raman spectra alone; 5A2u + 8Eu, seen in infrared spectra alone; and 2A1u + 3A2g + 3B1u + 4B2u, seen in neither.", "Only a few kinds of bond are examined in naming a mode's motion, so it may also stretch others.", "The lines are at their harmonic, transverse frequencies. Stability away from Γ wasn't calculated. Intensities are areas, averaged over directions and for a mole of the formula as it's written. A relative one has the largest as 100, and is null where symmetry forbids the line. Brackets give the direction of the field that is absorbed. Only the main shares of the kinetic energy are given.", "The remaining notes are on the crystal's structure and ground state.", "The gap in r²SCAN is typically 20 to 30% too narrow, by our tests."], "caution": "Some of these results are doubtful; see the notes after them.", "values": {"infrared_active_lines": 13, "strongest_line_cm-1": 459, "its_intensity_km_per_mol": 2452, "total_intensity_km_per_mol": 8537, "highest_polar_longitudinal_frequency_cm-1": 882, "lines": [{"frequency_cm-1": 176, "symmetry": "Eg", "relative_intensity": null, "raman_active": true, "kinetic_energy": "Mo 63%, N 30%", "motion": "shifts MoN₄ groups"}, {"frequency_cm-1": 183, "symmetry": "B1g", "relative_intensity": null, "raman_active": true, "kinetic_energy": "Mo 81%, N 17%", "motion": "shifts MoN₄ groups"}, {"frequency_cm-1": 245, "symmetry": "Eu (⊥ c)", "relative_intensity": 10, "raman_active": false, "kinetic_energy": "Li 65%, N 33%"}, {"frequency_cm-1": 267, "symmetry": "A2u (∥ c)", "relative_intensity": 2, "raman_active": false, "kinetic_energy": "Li 98%"}, {"frequency_cm-1": 268, "symmetry": "A1g", "relative_intensity": null, "raman_active": true, "kinetic_energy": "Li 96%"}, {"frequency_cm-1": 269, "symmetry": "B1u", "relative_intensity": null, "raman_active": false, "kinetic_energy": "N 70%, Li 30%", "motion": "turns MoN₄ groups"}, {"frequency_cm-1": 275, "symmetry": "Eg", "relative_intensity": null, "raman_active": true, "kinetic_energy": "Li 94%"}, {"frequency_cm-1": 284, "symmetry": "Eu (⊥ c)", "relative_intensity": 0, "raman_active": false, "kinetic_energy": "Li 71%, N 18%"}, {"frequency_cm-1": 300, "symmetry": "B1u", "relative_intensity": null, "raman_active": false, "kinetic_energy": "Li 87%"}, {"frequency_cm-1": 320, "symmetry": "Eg", "relative_intensity": null, "raman_active": true, "kinetic_energy": "N 85%", "motion": "turns MoN₄ groups"}, {"frequency_cm-1": 337, "symmetry": "A2u (∥ c)", "relative_intensity": 5, "raman_active": false, "kinetic_energy": "Li 48%, Mo 35%, N 16%"}, {"frequency_cm-1": 343, "symmetry": "Eu (⊥ c)", "relative_intensity": 0, "raman_active": false, "kinetic_energy": "N 53%, Li 47%"}, {"frequency_cm-1": 358, "symmetry": "A2g", "relative_intensity": null, "raman_active": false, "kinetic_energy": "N 80%, Li 20%", "motion": "turns MoN₄ groups"}, {"frequency_cm-1": 364, "symmetry": "B2g", "relative_intensity": null, "raman_active": true, "kinetic_energy": "Li 86%"}, {"frequency_cm-1": 371, "symmetry": "A1u", "relative_intensity": null, "raman_active": false, "kinetic_energy": "Li 56%, N 44%"}, {"frequency_cm-1": 377, "symmetry": "A2u (∥ c)", "relative_intensity": 8, "raman_active": false, "kinetic_energy": "Li 60%, N 40%"}, {"frequency_cm-1": 381, "symmetry": "Eg", "relative_intensity": null, "raman_active": true, "kinetic_energy": "Li 98%"}, {"frequency_cm-1": 390, "symmetry": "A2g", "relative_intensity": null, "raman_active": false, "kinetic_energy": "Li 83%, N 17%"}, {"frequency_cm-1": 395, "symmetry": "Eu (⊥ c)", "relative_intensity": 7, "raman_active": false, "kinetic_energy": "Li 60%, N 26%"}, {"frequency_cm-1": 402, "symmetry": "B1g", "relative_intensity": null, "raman_active": true, "kinetic_energy": "N 65%, Li 32%", "motion": "bends MoN₄ groups"}, {"frequency_cm-1": 412, "symmetry": "B1g", "relative_intensity": null, "raman_active": true, "kinetic_energy": "Li 70%, N 28%"}, {"frequency_cm-1": 422, "symmetry": "Eg", "relative_intensity": null, "raman_active": true, "kinetic_energy": "Li 62%, N 37%"}, {"frequency_cm-1": 425, "symmetry": "A1g", "relative_intensity": null, "raman_active": true, "kinetic_energy": "N 92%", "motion": "bends MoN₄ groups"}, {"frequency_cm-1": 441, "symmetry": "A1u", "relative_intensity": null, "raman_active": false, "kinetic_energy": "N 56%, Li 44%", "motion": "bends MoN₄ groups"}, {"frequency_cm-1": 450, "symmetry": "B2u", "relative_intensity": null, "raman_active": false, "kinetic_energy": "N 82%, Li 18%", "motion": "bends MoN₄ groups"}, {"frequency_cm-1": 459, "symmetry": "Eu (⊥ c)", "relative_intensity": 100, "raman_active": false, "kinetic_energy": "Li 78%, N 20%"}, {"frequency_cm-1": 460, "symmetry": "A1g", "relative_intensity": null, "raman_active": true, "kinetic_energy": "Li 96%"}, {"frequency_cm-1": 488, "symmetry": "Eu (⊥ c)", "relative_intensity": 5, "raman_active": false, "kinetic_energy": "Li 59%, N 35%"}, {"frequency_cm-1": 494, "symmetry": "Eg", "relative_intensity": null, "raman_active": true, "kinetic_energy": "Li 73%, N 26%"}, {"frequency_cm-1": 499, "symmetry": "B1u", "relative_intensity": null, "raman_active": false, "kinetic_energy": "Li 83%, N 17%"}, {"frequency_cm-1": 511, "symmetry": "B2u", "relative_intensity": null, "raman_active": false, "kinetic_energy": "Li 80%, N 20%"}, {"frequency_cm-1": 521, "symmetry": "Eg", "relative_intensity": null, "raman_active": true, "kinetic_energy": "Li 68%, N 29%"}, {"frequency_cm-1": 524, "symmetry": "B2g", "relative_intensity": null, "raman_active": true, "kinetic_energy": "N 86%", "motion": "bends MoN₄ groups"}, {"frequency_cm-1": 534, "symmetry": "A2g", "relative_intensity": null, "raman_active": false, "kinetic_energy": "Li 97%"}, {"frequency_cm-1": 547, "symmetry": "B1g", "relative_intensity": null, "raman_active": true, "kinetic_energy": "Li 96%"}, {"frequency_cm-1": 550, "symmetry": "B2u", "relative_intensity": null, "raman_active": false, "kinetic_energy": "Li 97%"}, {"frequency_cm-1": 552, "symmetry": "A2u (∥ c)", "relative_intensity": 40, "raman_active": false, "kinetic_energy": "Li 64%, N 32%"}, {"frequency_cm-1": 557, "symmetry": "B1g", "relative_intensity": null, "raman_active": true, "kinetic_energy": "Li 91%"}, {"frequency_cm-1": 594, "symmetry": "Eu (⊥ c)", "relative_intensity": 42, "raman_active": false, "kinetic_energy": "Li 87%"}, {"frequency_cm-1": 595, "symmetry": "Eg", "relative_intensity": null, "raman_active": true, "kinetic_energy": "Li 91%"}, {"frequency_cm-1": 733, "symmetry": "Eu (⊥ c)", "relative_intensity": 98, "raman_active": false, "kinetic_energy": "N 73%, Mo 15%", "motion": "stretches Mo–N antisymmetrically"}, {"frequency_cm-1": 745, "symmetry": "Eg", "relative_intensity": null, "raman_active": true, "kinetic_energy": "N 80%, Mo 17%", "motion": "stretches Mo–N antisymmetrically"}, {"frequency_cm-1": 761, "symmetry": "B1g", "relative_intensity": null, "raman_active": true, "kinetic_energy": "N 78%", "motion": "stretches Mo–N antisymmetrically"}, {"frequency_cm-1": 816, "symmetry": "A2u (∥ c)", "relative_intensity": 29, "raman_active": false, "kinetic_energy": "N 83%", "motion": "stretches Mo–N antisymmetrically"}, {"frequency_cm-1": 874, "symmetry": "A1g", "relative_intensity": null, "raman_active": true, "kinetic_energy": "N 100%", "motion": "stretches Mo–N symmetrically"}, {"frequency_cm-1": 885, "symmetry": "B2u", "relative_intensity": null, "raman_active": false, "kinetic_energy": "N 96%", "motion": "stretches Mo–N symmetrically"}]}, "structure": {"origin_choice": 2, "cell": {"a": 6.632, "c": 4.881}, "sites": [["Li", "4d", 0.25, 0.25, 0.17], ["Li", "8f", 0.5363, 0.4637, 0.25], ["Mo", "2a", 0.75, 0.25, 0.75], ["N", "8g", 0.25, 0.5086, 0.4486]], "relaxed_in": "r²SCAN", "starting_structure": "a calculated one from the Materials Project"}, "ground_state": {"method": "r²SCAN", "program": "dft", "energy_above_hull_meV_per_atom": 0, "magnetic_order": "none"}, "notes_on_the_results": {"notes": ["The second strongest line, at 733 cm⁻¹, is 98% as strong as the strongest, so a small error could make them change places.", "The Born charges, as means over directions and each element's atoms, are 1.00 for Li, 3.14 for Mo and −2.28 for N. A line's dipole needn't follow from the mean Born charges, since their principal values run from 0.37 to 1.38 for Li, from 2.20 to 3.61 for Mo and from −3.80 to −1.47 for N."]}, "run_times": {"this_property": ["r²SCAN DFPT Γ-point phonons, permittivity and Born charges with their ground state (22 atoms, 48 k-points, further k-points of its own for the field's response): 19 s on 16 vCPUs (AMD EPYC)."]}}